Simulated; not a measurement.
{"material": "amorphous Al₀.₆P₀.₄O₁.₉ on GaN", "family": "amorphous insulators on GaN and silicon carbide", "design": {"channel": "GaN", "host": "Al", "guest": "P", "share": 0.4, "nitrogen": 0}, "what": "one cell of amorphous Al₀.₆P₀.₄O₁.₉", "formula": "Al24O76P16", "method": "Quenched from the melt with the learned potential PET-MAD, which also gave the vibrations, and relaxed with its cell in r²SCAN (our DFT code). The gap with vibrations is from one snapshot, so its difference from the gap at rest is noisy. A gap is at Γ. It passes over one filled level for every 20 anions, and up to as many empty ones that are spread over fewer than ten atoms. The optical permittivity is from r²SCAN in VASP.", "check_against_measurements": {"summary": "Barriers for holes were compared with 18 photoemission values from three groups, mostly of simple oxides on GaN. A change of insulator within one group's values was 0.63 eV off, against 1.03 eV for predicting no change, but among the metal oxides alone it was hardly better than predicting no change. Barriers for electrons failed the same check (1.6 eV off, no better than no change), and oxynitrides, the interface's own dipole and the other properties are unchecked.", "properties": {"barrier for holes": {"bar": "missed, with an error in a change of 0.63 eV, where 0.5 was allowed and predicting no change gives 1.03", "least_change_taken_as_resolved": "0.65 eV"}}, "failed": {"barrier for electrons": "an error in a change of 1.63 eV, against a bar of 0.50 and 1.60 for predicting no change"}}, "known_limit": "Against 12 measured cases on GaN and SiC, ten of this method's conduction edges were within about 0.8 eV, as often high as low. MgO's was about 3 eV too low, and that of an oxide of Al and Ti 1.5 eV too high. So a change in the barrier for electrons between insulators was no better than predicting none.", "caveats": ["By our own rule, a cell is partly crystallised if its cations' strongest Bragg peak is over half a perfect crystal's. Glassy ones have 0.15 to 0.4 of it, and some lie between.", "The hybrid's gaps of these glasses can miss those of real films by about 2 eV either way. Silica's is 9.9 eV against a measured 8.9 (Afanas'ev and Stesmans, 2000), and MgO's barriers on GaN are 2.3 eV for holes and 0.1 for electrons, against a measured 1.2 and 2.8 (Supardan and colleagues, 2019)."], "quench_ps": 13.8, "partly_crystallised": false, "density_g_cm3": 2.34, "optical_permittivity_zz": 2.194, "gap_ev": {"r2scan": 5.151, "hse06": 6.262, "dielectric_dependent_pbe0": 9.133, "dielectric_dependent_pbe0_with_vibrations": 9.08}, "cations": {"Al": {"anions_around": 4.167, "median_bond_angstrom": 1.775}, "P": {"anions_around": 4.0, "median_bond_angstrom": 1.528}}, "largest_force_left_ev_angstrom": 0.04, "structure_from_learned_potential": {"lattice_angstrom": [[11.918, 0.0, 0.0], [0.0, 11.918, 0.0], [0.0, 0.0, 11.918]], "sites_fractional": [["O", 0.1296, 0.5561, 0.6293], ["Al", 0.3197, 0.6364, 0.3644], ["O", 0.6328, 0.353, 0.0074], ["O", 0.8056, 0.6324, 0.7972], ["Al", 0.7204, 0.3849, 0.6914], ["O", 0.9115, 0.0406, 0.9752], ["P", 0.7087, 0.7315, 0.3712], ["O", 0.2666, 0.7981, 0.0264], ["P", 0.4559, 0.6599, 0.665], ["O", 0.4504, 0.1419, 0.5522], ["O", 0.7285, 0.7627, 0.6544], ["Al", 0.5043, 0.6473, 0.9851], ["O", 0.3368, 0.8581, 0.2521], ["P", 0.5253, 0.8729, 0.8665], ["O", 0.8527, 0.1072, 0.601], ["O", 0.8358, 0.7639, 0.341], ["Al", 0.1404, 0.5806, 0.1663], ["P", 0.4637, 0.0205, 0.5093], ["O", 0.5767, 0.9789, 0.5533], ["P", 0.5396, 0.6411, 0.2376], ["O", 0.8172, 0.2166, 0.0306], ["O", 0.5722, 0.8834, 0.7497], ["O", 0.5901, 0.1395, 0.0687], ["O", 1.0, 0.4842, 0.8309], ["O", 0.6594, 0.2573, 0.644], ["P", 0.7223, 0.2517, 0.3555], ["O", 0.2654, 0.7257, 0.4672], ["O", 0.1849, 0.9522, 0.4257], ["P", 0.9258, 0.8245, 0.419], ["O", 0.7074, 0.2752, 0.2315], ["O", 0.0692, 0.4792, 0.2509], ["P", 0.2968, 0.5111, 0.9617], ["O", 0.7396, 0.5036, 0.6037], ["O", 0.1209, 0.5931, 0.4101], ["O", 0.2877, 0.3811, 0.5761], ["O", 0.3851, 0.4426, 0.0129], ["O", 0.4912, 0.3825, 0.5303], ["Al", 0.7889, 0.4951, 0.4578], ["P", 0.5933, 0.0125, 0.0619], ["O", 0.2472, 0.4776, 0.8469], ["O", 0.1999, 0.0392, 0.0441], ["Al", 0.6112, 0.8423, 0.6021], ["Al", 0.1763, 0.9096, 0.9843], ["O", 0.5017, 0.7389, 0.5761], ["Al", 0.3275, 0.7576, 0.1527], ["Al", 0.8276, 0.7861, 0.7725], ["P", 0.3826, 0.4496, 0.5279], ["O", 0.95, 0.6626, 0.9788], ["O", 0.1929, 0.5412, 0.0353], ["O", 0.3993, 0.8735, 0.8716], ["O", 0.4005, 0.5538, 0.6075], ["Al", 0.8912, 0.5629, 0.8938], ["O", 0.8026, 0.4663, 0.9603], ["O", 0.9239, 0.5192, 0.4049], ["P", 0.8728, 0.1552, 0.9327], ["Al", 0.1418, 0.4078, 0.5841], ["O", 0.6106, 0.2186, 0.4087], ["O", 0.1922, 0.8889, 0.8401], ["O", 0.985, 0.7418, 0.4917], ["O", 0.807, 0.1568, 0.3718], ["Al", 0.6878, 0.2466, 0.0896], ["Al", 0.9821, 0.3375, 0.7862], ["O", 0.083, 0.3919, 0.4483], ["Al", 0.1283, 0.6798, 0.5354], ["Al", 0.1019, 0.8089, 0.7563], ["O", 0.7615, 0.359, 0.4168], ["O", 0.1585, 0.8077, 0.6176], ["O", 0.3645, 0.7103, 0.7335], ["O", 0.6609, 0.8151, 0.4491], ["O", 0.5074, 0.9629, 0.1415], ["O", 0.0463, 0.8469, 0.0087], ["O", 0.7101, 0.9689, 0.0862], ["O", 0.7842, 0.1368, 0.8378], ["Al", 0.4051, 0.9834, 0.249], ["Al", 0.2924, 0.7615, 0.8673], ["O", 0.4608, 0.0165, 0.3815], ["O", 0.4746, 0.6915, 0.1295], ["O", 0.6452, 0.7296, 0.2557], ["O", 0.3632, 0.632, 0.9357], ["O", 0.3496, 0.4979, 0.415], ["Al", 0.2569, 0.8635, 0.5215], ["O", 0.122, 0.0103, 0.231], ["Al", 0.7874, 0.1823, 0.6984], ["Al", 0.1319, 0.5467, 0.7827], ["O", 0.557, 0.613, 0.7299], ["Al", 0.8815, 0.0733, 0.4681], ["O", 0.5814, 0.5278, 0.2197], ["Al", 0.8254, 0.9199, 0.0054], ["O", 0.2626, 0.6416, 0.2267], ["O", 0.4626, 0.6702, 0.3349], ["O", 0.8488, 0.3214, 0.7189], ["O", 0.8733, 0.8146, 0.1039], ["P", 0.0885, 0.9852, 0.3515], ["O", 0.3692, 0.9476, 0.5588], ["O", 0.0445, 0.6946, 0.1582], ["P", 0.1996, 0.1039, 0.1559], ["O", 0.7123, 0.6123, 0.4145], ["O", 0.9695, 0.2273, 0.8863], ["O", 0.6141, 0.5569, 0.9729], ["O", 0.6575, 0.4327, 0.8131], ["P", 0.0471, 0.4923, 0.3767], ["O", 0.0885, 0.3347, 0.692], ["O", 0.7834, 0.8628, 0.8829], ["Al", 0.7019, 0.6215, 0.694], ["O", 0.0175, 0.075, 0.4052], ["O", 0.963, 0.8027, 0.7356], ["Al", 0.5517, 0.2465, 0.5395], ["O", 0.1598, 0.6852, 0.8219], ["O", 0.3156, 0.0936, 0.2109], ["O", 0.8674, 0.9223, 0.4732], ["P", 0.979, 0.7535, 0.0645], ["O", 0.0119, 0.8753, 0.3311], ["O", 0.1447, 0.2126, 0.1599], ["P", 0.676, 0.451, 0.9408], ["O", 0.5664, 0.7683, 0.9295], ["O", 0.5638, 0.9817, 0.9357]]}, "structure_after_r2scan": {"lattice_angstrom": [[11.955, -0.065, -0.064], [-0.065, 11.918, 0.151], [-0.064, 0.151, 11.754]], "sites_fractional": [["O", 0.1284, 0.5549, 0.6292], ["Al", 0.3236, 0.6371, 0.3653], ["O", 0.6322, 0.3494, 0.0074], ["O", 0.8081, 0.6323, 0.7987], ["Al", 0.7214, 0.3837, 0.6929], ["O", 0.9094, 0.0382, 0.984], ["P", 0.7096, 0.7358, 0.3681], ["O", 0.2657, 0.7982, 0.0225], ["P", 0.4557, 0.6598, 0.6645], ["O", 0.4493, 0.1392, 0.5538], ["O", 0.7271, 0.7615, 0.6536], ["Al", 0.5027, 0.6429, 0.9855], ["O", 0.3344, 0.8571, 0.2511], ["P", 0.5256, 0.871, 0.8638], ["O", 0.8559, 0.1062, 0.6093], ["O", 0.8347, 0.772, 0.3367], ["Al", 0.1421, 0.5801, 0.1676], ["P", 0.4635, 0.0204, 0.5075], ["O", 0.5778, 0.9791, 0.5484], ["P", 0.5398, 0.6431, 0.2383], ["O", 0.8197, 0.2143, 0.0401], ["O", 0.5724, 0.882, 0.746], ["O", 0.5953, 0.1335, 0.0675], ["O", 0.9996, 0.483, 0.8338], ["O", 0.6596, 0.2556, 0.6486], ["P", 0.7215, 0.2528, 0.3604], ["O", 0.266, 0.7246, 0.4653], ["O", 0.1871, 0.956, 0.4209], ["P", 0.9259, 0.8285, 0.4173], ["O", 0.7055, 0.2768, 0.2343], ["O", 0.066, 0.4773, 0.2493], ["P", 0.296, 0.5115, 0.9635], ["O", 0.7392, 0.5048, 0.6047], ["O", 0.1184, 0.5935, 0.4071], ["O", 0.2865, 0.38, 0.5814], ["O", 0.3858, 0.445, 0.0171], ["O", 0.4893, 0.3806, 0.5354], ["Al", 0.788, 0.4971, 0.4578], ["P", 0.5942, 0.0068, 0.0611], ["O", 0.246, 0.4765, 0.8481], ["O", 0.1973, 0.0376, 0.0378], ["Al", 0.6114, 0.8414, 0.5976], ["Al", 0.176, 0.9091, 0.9779], ["O", 0.5019, 0.7375, 0.5718], ["Al", 0.3276, 0.7584, 0.1508], ["Al", 0.8279, 0.7863, 0.7707], ["P", 0.3818, 0.4481, 0.5316], ["O", 0.9534, 0.6582, 0.9829], ["O", 0.1927, 0.5395, 0.0363], ["O", 0.4001, 0.8731, 0.8674], ["O", 0.4007, 0.552, 0.6099], ["Al", 0.8929, 0.5609, 0.8973], ["O", 0.8019, 0.4669, 0.9679], ["O", 0.922, 0.5182, 0.4033], ["P", 0.8719, 0.1537, 0.9411], ["Al", 0.1416, 0.407, 0.5875], ["O", 0.6103, 0.218, 0.4136], ["O", 0.1928, 0.8896, 0.8327], ["O", 0.984, 0.7407, 0.4875], ["O", 0.8066, 0.1592, 0.3785], ["Al", 0.6888, 0.2434, 0.0925], ["Al", 0.9825, 0.3366, 0.791], ["O", 0.0807, 0.3917, 0.4509], ["Al", 0.1278, 0.679, 0.5313], ["Al", 0.1006, 0.8096, 0.7505], ["O", 0.7597, 0.3603, 0.4208], ["O", 0.1569, 0.8066, 0.6115], ["O", 0.3637, 0.7107, 0.7295], ["O", 0.6609, 0.8182, 0.4444], ["O", 0.5053, 0.9588, 0.1397], ["O", 0.0462, 0.846, 0.0031], ["O", 0.7081, 0.9583, 0.088], ["O", 0.7815, 0.1379, 0.8462], ["Al", 0.4026, 0.9832, 0.2456], ["Al", 0.2918, 0.7626, 0.8629], ["O", 0.4573, 0.0214, 0.3779], ["O", 0.4727, 0.6919, 0.1285], ["O", 0.6455, 0.7327, 0.2507], ["O", 0.3613, 0.6324, 0.9345], ["O", 0.3494, 0.4973, 0.416], ["Al", 0.2579, 0.8624, 0.5168], ["O", 0.1165, 0.027, 0.229], ["Al", 0.7877, 0.1815, 0.7031], ["Al", 0.1308, 0.5467, 0.7841], ["O", 0.5561, 0.6142, 0.7335], ["Al", 0.8834, 0.0739, 0.4747], ["O", 0.5804, 0.5301, 0.2226], ["Al", 0.8236, 0.9152, 0.0063], ["O", 0.266, 0.6398, 0.2262], ["O", 0.466, 0.6721, 0.3374], ["O", 0.8492, 0.3211, 0.722], ["O", 0.8766, 0.8096, 0.1045], ["P", 0.0879, 0.9928, 0.3505], ["O", 0.371, 0.9437, 0.5574], ["O", 0.051, 0.6969, 0.1609], ["P", 0.2014, 0.1089, 0.1449], ["O", 0.7148, 0.6162, 0.4136], ["O", 0.9689, 0.2257, 0.8935], ["O", 0.6133, 0.5548, 0.9742], ["O", 0.6616, 0.4367, 0.8131], ["P", 0.0444, 0.4922, 0.3761], ["O", 0.0877, 0.3325, 0.6971], ["O", 0.7841, 0.8613, 0.881], ["Al", 0.7009, 0.6196, 0.6968], ["O", 0.0183, 0.0777, 0.4105], ["O", 0.9618, 0.8071, 0.7326], ["Al", 0.5499, 0.2454, 0.5439], ["O", 0.1587, 0.6856, 0.8196], ["O", 0.3158, 0.094, 0.2028], ["O", 0.8694, 0.9229, 0.476], ["P", 0.9822, 0.752, 0.0647], ["O", 0.0102, 0.8835, 0.3283], ["O", 0.1554, 0.221, 0.1373], ["P", 0.6764, 0.451, 0.9435], ["O", 0.5651, 0.7662, 0.9301], ["O", 0.5654, 0.9795, 0.9325]]}, "run_times": ["r²SCAN and HSE06 on the channel's crystal in our DFT code (4 atoms): 11 s on 16 vCPUs (Intel Xeon).", "melt, quench and vibrations of the glass with PET-MAD, 6 runs (116 atoms): 2,844 to 3,034 s each on 4 vCPUs (AMD EPYC).", "r²SCAN relaxation of the glass in our DFT code, with no result: 338 s on 16 vCPUs (AMD EPYC).", "r²SCAN relaxation of the glass in our DFT code, 5 runs (116 atoms): 113 to 223 s each on 16 vCPUs (AMD EPYC).", "levels of the glass in our DFT code, once with HSE06 and twice with dielectric-dependent PBE0, 5 runs (116 atoms): 289 to 526 s each on 16 vCPUs (AMD EPYC, Intel Xeon).", "melt and quench of the insulator on the channel with PET-MAD, 10 runs (299 atoms): 737 to 2,264 s each on 16 vCPUs (AMD EPYC, Intel Xeon).", "r²SCAN relaxation of the stack in our DFT code, 10 runs (389 atoms): 384 to 886 s each on 16 vCPUs (AMD EPYC, Intel Xeon)."]}